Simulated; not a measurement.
{"formula": "Fe2VO3(PO4)", "space_group": "Cm", "property": "electric field gradients and quadrupole couplings", "method": {"name": "r²SCAN+U (U = 2.5 eV on Fe and 1 eV on V)", "program": "dft", "known_error": "In our tests on 74 crystals, none a known magnet or with a U, 83 quadrupole couplings lay typically 10% from the measured ones, but small ones can be far off, and in four salts with nearly degenerate d orbitals Fe's Mössbauer splittings were mostly 1.6 to 3 times too large."}, "notes": ["The gradients are for atoms at rest. Vzz is the tensor's principal value of largest size. A coupling is the size of eQVzz/h, for the isotope's tabulated quadrupole moment Q (Stone, IAEA, INDC(NDS)-0833, 2021). A site's number counts its element's sites in the structure's order.", "The gradients are those of the magnetic state, whose order, uneven filling of the orbitals or slight distortion can give a site a gradient or an asymmetry that the structure's symmetry forbids. Where it makes a site's atoms differ, the largest is given. An NQR line leaves out the hyperfine field of that order, which would split it.", "The remaining notes are on the crystal's structure and ground state.", "In our tests on oxides, the gap in r²SCAN with a U missed measured ones by 0.5 eV on average, and was about as often too wide as too narrow.", "r²SCAN+U can choose the wrong magnetic order, or give one to a crystal that really has none."], "caution": "The crystal's structure or ground state is in some doubt; see the notes after the results.", "values": {"sites": {"Fe": {"Vzz_1e21_V_per_m2": 18.8, "asymmetry": 0.39}, "V": {"Vzz_1e21_V_per_m2": 9.0, "asymmetry": 0.39, "Vzz_axis": "towards a neighbouring O", "isotope": "51V", "quadrupole_coupling_size_MHz": 11.3, "highest_NQR_line_MHz": 2.39}, "P": {"Vzz_1e21_V_per_m2": 2.91, "asymmetry": 0.01}, "O1": {"Vzz_1e21_V_per_m2": 2.54, "asymmetry": 0.68, "isotope": "17O", "quadrupole_coupling_size_MHz": 1.57, "highest_NQR_line_MHz": 0.439}, "O2": {"Vzz_1e21_V_per_m2": 10.4, "asymmetry": 0.08, "isotope": "17O", "quadrupole_coupling_size_MHz": 6.42, "highest_NQR_line_MHz": 1.92}, "O3": {"Vzz_1e21_V_per_m2": 8.77, "asymmetry": 0.1, "isotope": "17O", "quadrupole_coupling_size_MHz": 5.43, "highest_NQR_line_MHz": 1.63}, "O4": {"Vzz_1e21_V_per_m2": 9.1, "asymmetry": 0.65, "isotope": "17O", "quadrupole_coupling_size_MHz": 5.63, "highest_NQR_line_MHz": 1.58}, "O5": {"Vzz_1e21_V_per_m2": -4.01, "asymmetry": 0.46, "isotope": "17O", "quadrupole_coupling_size_MHz": 2.48, "highest_NQR_line_MHz": 0.717}}}, "structure": {"cell": {"a": 6.428, "b": 8.59, "c": 4.72, "beta": 101.43}, "sites": [["Fe", "4b", 0, 0.1916, 0], ["V", "2a", 0.2621, 0, 0.5944], ["P", "2a", 0.7341, 0, 0.4053], ["O", "2a", 0.1279, 0, 0.2471], ["O", "2a", 0.5303, 0, 0.533], ["O", "2a", 0.9165, 0, 0.6741], ["O", "4b", 0.2376, 0.3528, 0.2214], ["O", "4b", 0.2599, 0.1681, 0.7879]], "relaxed_in": "r²SCAN+U (U = 2.5 eV on Fe and 1 eV on V)", "starting_structure": "a calculated one from the Open Quantum Materials Database"}, "ground_state": {"method": "r²SCAN+U", "program": "dft", "energy_above_hull_meV_per_atom": 20, "magnetic_order": "ferromagnetic", "kind_of_order_is_decided_in_this_method": false}, "notes_on_the_results": {"notes": ["By Löwdin's projections, V's d orbitals hold 3.19 electrons, and dxy + dx²−y² − (dxz + dyz)/2 − dz² is +0.26, with z along the axis of Vzz. These counts move charge from anions to cations, so they compare only between sites with like neighbours, and to about 0.03 electron. A positive imbalance makes Vzz more positive, but uneven p orbitals, which aren't counted, often outweigh it.", "The remaining notes are on the crystal's structure and ground state.", "The magnetic order is undecided, since the lowest states are too close to rank with confidence.", "The electrons with a U may settle in several states, and this is the lowest that a search found in this cell."]}, "run_times": {"this_property": ["r²SCAN+U single point with electric field gradients (11 atoms, 384 k-points, spin-polarised): 44 s on 16 vCPUs (AMD EPYC).", "r²SCAN+U single point (11 atoms, 384 k-points, spin-polarised): 56 s on 16 vCPUs (AMD EPYC).", "Together these used 27 vCPU-minutes."]}}